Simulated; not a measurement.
{"formula": "WMoO6", "space_group": "Amm2", "property": "electric field gradients and quadrupole couplings", "method": {"name": "r²SCAN", "program": "dft", "known_error": "In our tests on 74 crystals, 83 quadrupole couplings of various elements lay typically 10% from the measured ones, and within 25% four times in five, though small ones can be far off."}, "notes": ["The gradients are for atoms at rest. Vzz is the tensor's principal value of largest size. A coupling is the size of eQVzz/h, for the isotope's tabulated quadrupole moment Q (Stone, IAEA, INDC(NDS)-0833, 2021). A site's number counts its element's sites in the structure's order.", "Spin–orbit coupling is left out, which can move the gradients at and beside W. In our tests it moved some heavy elements' by next to nothing, and Bi's in Bi₂Se₃ by over half.", "We haven't compared a gradient at W with measurement, so the known error doesn't cover it.", "The remaining notes are on the crystal's structure and ground state.", "The gap in r²SCAN is typically 20 to 30% too narrow, by our tests."], "caution": "Some of these results are doubtful; see the notes after them.", "values": {"sites": {"W": {"Vzz_1e21_V_per_m2": -18.0, "asymmetry": 0.79}, "Mo": {"Vzz_1e21_V_per_m2": -8.57, "asymmetry": 0.8, "isotope": "95Mo", "quadrupole_coupling_size_MHz": 4.56, "highest_NQR_line_MHz": 1.25}, "O1": {"Vzz_1e21_V_per_m2": 6.62, "asymmetry": 0.06, "Vzz_axis": "along a", "isotope": "17O", "quadrupole_coupling_size_MHz": 4.1, "highest_NQR_line_MHz": 1.23}, "O2": {"Vzz_1e21_V_per_m2": 2.74, "asymmetry": 0.48, "Vzz_axis": "towards a neighbouring W", "isotope": "17O", "quadrupole_coupling_size_MHz": 1.7, "highest_NQR_line_MHz": 0.488}, "O3": {"Vzz_1e21_V_per_m2": -1.95, "asymmetry": 0.83, "Vzz_axis": "at 79° to its shortest bond (to Mo)", "isotope": "17O", "quadrupole_coupling_size_MHz": 1.21, "highest_NQR_line_MHz": 0.329}}}, "structure": {"cell": {"a": 7.364, "b": 5.512, "c": 5.559}, "sites": [["W", "2a", 0, 0, 0], ["Mo", "2b", 0.5, 0, 0.1482], ["O", "4c", 0.2509, 0, 0.0694], ["O", "4d", 0, 0.2455, 0.7965], ["O", "4e", 0.5, 0.2444, 0.3425]], "relaxed_in": "r²SCAN", "starting_structure": "a calculated one from the Materials Project"}, "ground_state": {"method": "r²SCAN", "program": "dft", "energy_above_hull_meV_per_atom": 7, "magnetic_order": "none"}, "notes_on_the_results": {"notes": ["By Löwdin's projections, O1's p orbital along the axis of Vzz holds 1.52 electrons, and the two across it 1.68 each on average; O2's p orbital along the axis of Vzz holds 1.57 electrons, and the two across it 1.63 each on average; O3's p orbital along the axis of Vzz holds 1.61 electrons, and the two across it 1.56 each on average. These counts move charge from anions to cations, so they compare only between sites with like neighbours, and to about 0.03 electron. So small an imbalance says little about the gradient.", "Where the asymmetry is near 1, Vzz's sign and axis say little."]}, "run_times": {"this_property": ["r²SCAN single point with electric field gradients (8 atoms, 392 k-points): 8 s on 4 vCPUs (AMD EPYC).", "r²SCAN single point (8 atoms, 392 k-points): 9 s on 4 vCPUs (AMD EPYC).", "Together these used 68 vCPU-seconds."]}}